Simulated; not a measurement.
{"material": "amorphous SiO₂/largely crystalline HfO₂ with an oxide layer of 75% Sr and 25% Te", "family": "dipole layers between amorphous silica and largely crystalline hafnia", "design": {"dopant": "Te", "codopant": "Sr", "share": 75}, "added_cations_1e14_per_cm2": {"Sr": 5.44, "Te": 1.81}, "method": "Learned potentials made this structure. NEP89 quenched the two films, and PET-MAD relaxed them, and then, with every mass set to 25 u, melted the middle of the stack at 5000 K, held it at 3200 K for 4.5 ps, cooled it to 1400 K in 9 ps and then to 100 K, and relaxed it. r²SCAN at 500 eV (PAW, Γ point, dipole correction) then relaxed it for up to 12 steps, towards 0.12 eV/Å. Atoms tagged 0 stayed where the potentials put them, and those tagged 2 moved as one body. The undoped stacks' and crystalline oxides' values were calculated beforehand in the DFT code, with the same PAW files. A threshold shift is the vacuum step of a blank, which is the same stack with a layer of HfO₂, less this stack's.", "check_against_measurements": "This method missed its check: for six elements, differences between mean shifts were 0.32 V off, where 0.25 was allowed and predicting no change gives 0.44. That supports a large change's direction, and not its size. The other quantities are unchecked. Measured with Sr alone, in other stacks: the most negative of five caps of unknown dose (Kirsch et al., Applied Physics Letters, 2008), whose shifts were 0.25 to 0.6 V in size (Sivasubramani et al., VLSI Symposium 2007). No measured shift was compared for Te.", "limits": "There is no silicon channel, gate metal or fixed charge, and the layer was put at the interface by hand. The potentials have no explicit long-range electrostatics. PET-MAD's energies favour large dipoles more than r²SCAN's do, so it probably exaggerates differences between layers. The slab's free faces can set its gap. The melt's height is fixed by an assumed volume for each oxide, which the added thickness mostly repeats.", "note": "This is one small glass. Its step scatters from glass to glass by 0.6 to 1.2 V, depending on the layer, so only the mean of many is a prediction. A state's shares are as the DFT code divides it among the atoms, and another division would give other shares.", "zero_of_the_shifts": "The blank only adds HfO₂ to HfO₂, which should shift nothing, yet its vacuum step lies 0.26 ± 0.05 V from that of the stack with no layer, for an unknown cause. So the zero of these shifts is unsure by about that much, and those from the blank were mostly more negative than the measured ones.", "threshold_shift_of_all_cells_V": {"mean": -1.175, "standard_error": 0.09, "cells": 128, "mean_from_the_stack_with_no_layer": -0.911}, "r2SCAN": {"vacuum_step_hafnia_less_silica_eV": -0.905, "slab_gap_eV": 3.108, "highest_filled_state_shares": {"O": 0.94, "Si": 0.02, "Hf": 0.0, "Te": 0.0, "Sr": 0.03}, "lowest_empty_state_shares": {"O": 0.45, "Si": 0.03, "Hf": 0.0, "Te": 0.51, "Sr": 0.01}, "threshold_shift_V": -0.385, "largest_force_left_eV_per_angstrom": 0.173, "dopants": {"Sr": {"effective_coordination_number": 5.09, "oxygen_bond_angstrom": 2.524, "share_of_its_oxygens_on_Si": 0.46, "share_of_its_oxygens_on_Hf": 0.5}, "Te": {"effective_coordination_number": 3.27, "oxygen_bond_angstrom": 1.912, "share_of_its_oxygens_on_Si": 0.43, "share_of_its_oxygens_on_Hf": 0.43}}, "Si_O_Si_bridges": 43, "oxygens_on_one_Si": 10, "O_O_bonds": 0}, "structure_from_the_learned_potentials": {"cell_angstrom": [10.5, 10.5, 30.0], "elements": "O Si O Si O O O Si Si Si Si O O O O O O O Si O O O O O O O O Si Si O O O Si Si Si Si O O O O O Si O Si Si O O Si O O O Si Si Si O O Si O O O O O O O O O O Si Si O O Si O O O Hf Hf O O O O Hf Hf O O Hf O O O Hf Hf O Hf O O O O O O Hf Hf Hf O Hf Hf O O O O O O O O O Hf Hf Hf O O O O Hf Hf O O O Hf O O Hf O Hf Hf O Hf O O O O Hf O O O O O Te Sr O O Te Sr Sr O Sr O O O O O O Sr Sr", "tags": "000111001000100001110011001000101100001100001110000111111100111110111110122111221122221221111121112222111211111111122221222222111121212122122222111111111111111111", "positions_angstrom": [[5.39, 8.342, 6.105], [2.246, 3.444, 6.189], [2.34, 6.485, 8.173], [3.634, 9.06, 10.962], [9.211, 4.977, 11.169], [6.36, 9.307, 12.975], [1.194, 2.421, 5.471], [0.856, 8.887, 6.687], [0.017, 5.31, 10.249], [4.861, 2.137, 6.803], [2.404, 6.354, 6.544], [0.125, 1.775, 7.796], [7.514, 8.326, 9.627], [1.341, 10.381, 6.25], [5.27, 7.155, 8.421], [6.27, 3.005, 6.815], [5.158, 4.375, 8.664], [3.545, 4.897, 10.948], [3.591, 1.573, 9.74], [10.124, 4.56, 13.645], [3.773, 2.955, 5.896], [7.704, 4.504, 8.699], [5.867, 1.026, 15.698], [2.26, 4.978, 13.588], [3.962, 6.274, 6.175], [1.108, 8.76, 8.285], [2.431, 8.099, 10.406], [6.443, 4.4, 7.668], [5.823, 9.786, 6.719], [7.312, 9.922, 6.13], [7.762, 0.139, 10.985], [1.628, 7.661, 5.949], [9.114, 5.459, 12.746], [6.0, 5.257, 12.834], [0.986, 2.712, 8.776], [5.941, 8.342, 9.276], [6.418, 5.698, 6.676], [5.719, 9.681, 8.347], [3.601, 0.068, 10.352], [8.996, 9.632, 13.2], [4.353, 1.982, 8.355], [0.433, 1.247, 6.293], [5.031, 0.62, 6.245], [8.786, 10.09, 6.683], [7.603, 10.299, 12.643], [5.065, 8.449, 10.58], [4.726, 8.075, 14.833], [1.553, 7.498, 9.187], [9.752, 8.802, 6.42], [9.444, 0.815, 5.831], [1.853, 4.984, 5.854], [1.058, 3.726, 13.734], [2.319, 4.657, 11.957], [5.128, 8.263, 13.296], [9.886, 9.184, 10.551], [4.504, 2.576, 10.666], [7.38, 1.427, 15.216], [6.057, 4.553, 11.278], [0.121, 3.906, 9.424], [8.699, 10.322, 8.298], [0.134, 6.672, 9.422], [9.377, 7.037, 12.724], [6.041, 4.496, 17.16], [1.199, 5.615, 11.309], [1.983, 1.921, 9.784], [2.088, 3.343, 7.788], [1.543, 3.22, 12.206], [8.548, 9.599, 9.828], [4.831, 4.146, 10.27], [7.607, 5.184, 13.189], [7.448, 1.157, 13.513], [5.295, 6.881, 6.819], [8.538, 0.572, 16.002], [7.812, 0.619, 24.524], [7.484, 9.369, 22.711], [4.74, 5.953, 20.364], [7.409, 0.621, 19.265], [5.149, 4.517, 13.934], [10.253, 0.624, 24.474], [4.956, 9.375, 22.515], [3.493, 6.081, 18.711], [2.324, 4.22, 18.723], [1.122, 4.119, 23.0], [2.561, 4.118, 24.526], [5.003, 7.623, 24.473], [8.958, 5.869, 24.1], [6.128, 0.586, 20.854], [7.812, 4.119, 24.529], [2.235, 2.369, 22.712], [9.995, 2.439, 20.356], [7.277, 7.748, 19.041], [0.848, 0.681, 20.883], [7.214, 3.949, 19.025], [8.553, 2.259, 18.796], [2.562, 0.618, 24.526], [2.645, 4.323, 16.847], [6.048, 2.234, 18.859], [0.742, 9.598, 18.841], [7.484, 2.37, 22.713], [3.707, 5.868, 24.101], [3.708, 9.367, 24.1], [6.372, 4.12, 23.001], [7.704, 3.01, 15.467], [10.203, 5.801, 20.429], [9.968, 9.349, 20.351], [2.234, 9.369, 22.712], [6.142, 3.962, 20.837], [6.139, 7.8, 20.836], [0.503, 8.323, 14.491], [0.917, 5.824, 18.861], [8.86, 4.275, 20.268], [3.336, 9.562, 18.764], [3.617, 7.698, 20.579], [3.657, 4.181, 20.372], [4.685, 2.393, 20.378], [1.121, 0.619, 23.001], [8.958, 2.369, 24.102], [10.253, 4.124, 24.47], [10.207, 2.376, 22.516], [8.919, 7.408, 20.146], [7.813, 7.619, 24.526], [1.122, 7.619, 22.998], [8.958, 9.369, 24.1], [2.562, 7.617, 24.524], [10.206, 9.378, 22.514], [10.206, 5.878, 22.515], [4.685, 9.405, 20.41], [8.557, 9.456, 18.755], [8.854, 0.613, 20.676], [2.144, 7.661, 18.95], [2.234, 5.867, 22.712], [2.131, 0.687, 19.317], [6.372, 7.619, 23.0], [3.562, 0.657, 20.76], [6.371, 0.618, 23.0], [0.798, 2.364, 18.785], [7.485, 5.868, 22.714], [10.253, 7.624, 24.471], [1.857, 7.905, 17.06], [3.707, 2.368, 24.102], [4.957, 2.375, 22.518], [5.002, 4.123, 24.473], [5.003, 0.62, 24.472], [4.956, 5.878, 22.516], [0.851, 4.063, 20.879], [7.44, 5.322, 16.211], [4.514, 3.117, 15.795], [8.644, 4.73, 17.546], [6.425, 5.898, 19.223], [0.025, 8.587, 12.703], [7.972, 2.981, 10.348], [2.821, 6.468, 15.53], [3.74, 8.904, 12.574], [9.945, 9.027, 16.56], [0.858, 7.683, 20.798], [3.338, 2.243, 18.733], [7.507, 7.167, 17.071], [6.027, 9.437, 18.773], [1.116, 2.727, 14.913], [5.555, 6.813, 12.66], [4.832, 9.6, 16.634], [9.871, 2.656, 16.616]]}, "structure_after_r2SCAN": {"cell_angstrom": [10.5, 10.5, 30.0], "elements": "O Si O Si O O O Si Si Si Si O O O O O O O Si O O O O O O O O Si Si O O O Si Si Si Si O O O O O Si O Si Si O O Si O O O Si Si Si O O Si O O O O O O O O O O Si Si O O Si O O O Hf Hf O O O O Hf Hf O O Hf O O O Hf Hf O Hf O O O O O O Hf Hf Hf O Hf Hf O O O O O O O O O Hf Hf Hf O O O O Hf Hf O O O Hf O O Hf O Hf Hf O Hf O O O O Hf O O O O O Te Sr O O Te Sr Sr O Sr O O O O O O Sr Sr", "tags": "000111001000100001110011001000101100001100001110000111111100111110111110122111221122221221111121112222111211111111122221222222111121212122122222111111111111111111", "positions_angstrom": [[5.39, 8.342, 6.105], [2.246, 3.444, 6.189], [2.34, 6.485, 8.173], [3.615, 9.118, 10.953], [9.26, 5.094, 11.136], [6.366, 9.668, 12.802], [1.194, 2.421, 5.471], [0.856, 8.887, 6.687], [0.005, 5.366, 10.132], [4.861, 2.137, 6.803], [2.404, 6.354, 6.544], [0.125, 1.775, 7.796], [7.5, 8.368, 9.675], [1.341, 10.381, 6.25], [5.27, 7.155, 8.421], [6.27, 3.005, 6.815], [5.158, 4.375, 8.664], [3.618, 5.105, 10.862], [3.594, 1.643, 9.76], [10.178, 4.807, 13.616], [3.773, 2.955, 5.896], [7.704, 4.504, 8.699], [5.824, 1.567, 15.314], [2.234, 5.447, 13.439], [3.962, 6.274, 6.175], [1.108, 8.76, 8.285], [2.405, 8.164, 10.405], [6.443, 4.4, 7.668], [5.823, 9.786, 6.719], [7.312, 9.922, 6.13], [7.814, 0.314, 10.845], [1.628, 7.661, 5.949], [9.141, 5.65, 12.679], [6.06, 5.477, 12.683], [0.986, 2.712, 8.776], [5.941, 8.342, 9.276], [6.418, 5.698, 6.676], [5.719, 9.681, 8.347], [3.616, 0.144, 10.397], [8.988, 9.938, 13.14], [4.353, 1.982, 8.355], [0.433, 1.247, 6.293], [5.031, 0.62, 6.245], [8.786, 10.09, 6.683], [7.63, 10.629, 12.506], [5.02, 8.489, 10.54], [5.075, 8.308, 14.734], [1.553, 7.498, 9.187], [9.752, 8.802, 6.42], [9.444, 0.815, 5.831], [1.853, 4.984, 5.854], [1.211, 4.099, 13.733], [2.394, 4.926, 11.875], [5.307, 8.472, 13.162], [9.85, 9.225, 10.561], [4.467, 2.692, 10.672], [7.305, 2.054, 14.88], [6.115, 4.706, 11.17], [0.121, 3.906, 9.424], [8.699, 10.322, 8.298], [0.069, 6.717, 9.28], [9.372, 7.238, 12.644], [6.086, 5.921, 16.672], [1.262, 5.748, 11.071], [1.973, 1.947, 9.808], [2.088, 3.343, 7.788], [1.698, 3.481, 12.248], [8.525, 9.653, 9.805], [4.848, 4.241, 10.256], [7.645, 5.327, 13.091], [7.489, 1.593, 13.177], [5.295, 6.881, 6.819], [8.58, 1.398, 15.66], [7.957, 1.986, 24.032], [7.629, 10.736, 22.219], [4.876, 7.243, 19.877], [7.531, 1.954, 18.753], [4.99, 4.838, 13.616], [10.398, 1.991, 23.981], [5.1, 10.742, 22.022], [3.62, 7.329, 18.26], [2.395, 5.488, 18.301], [1.266, 5.486, 22.508], [2.706, 5.485, 24.034], [5.147, 8.991, 23.981], [9.102, 7.236, 23.608], [6.264, 1.97, 20.346], [7.957, 5.486, 24.036], [2.379, 3.736, 22.22], [10.107, 3.807, 19.857], [7.41, 9.129, 18.681], [0.975, 1.997, 20.377], [7.337, 5.322, 18.478], [8.651, 3.623, 18.306], [2.707, 1.985, 24.034], [2.685, 5.435, 16.441], [6.155, 3.602, 18.302], [0.894, 10.869, 18.324], [7.629, 3.738, 22.22], [3.851, 7.236, 23.609], [3.852, 10.735, 23.607], [6.516, 5.488, 22.509], [7.41, 3.627, 15.145], [10.36, 7.178, 19.936], [10.136, 10.716, 19.872], [2.379, 10.736, 22.219], [6.288, 5.322, 20.311], [6.28, 9.156, 20.391], [0.417, 8.589, 14.425], [1.027, 7.224, 18.32], [9.012, 5.674, 19.675], [3.472, 10.898, 18.342], [3.78, 9.017, 20.064], [3.783, 5.483, 19.936], [4.828, 3.725, 19.892], [1.265, 1.986, 22.508], [9.103, 3.737, 23.609], [10.398, 5.492, 23.978], [10.352, 3.743, 22.024], [9.067, 8.767, 19.732], [7.957, 8.986, 24.033], [1.266, 8.986, 22.506], [9.102, 10.736, 23.608], [2.706, 8.985, 24.032], [10.35, 10.745, 22.022], [10.35, 7.245, 22.022], [4.81, 10.768, 19.943], [8.7, 10.782, 18.335], [8.983, 1.99, 20.157], [2.338, 8.967, 18.48], [2.379, 7.235, 22.219], [2.264, 2.012, 18.818], [6.516, 8.986, 22.508], [3.679, 2.01, 20.293], [6.516, 1.986, 22.507], [0.908, 3.701, 18.331], [7.629, 7.235, 22.222], [10.398, 8.991, 23.978], [2.373, 9.247, 16.556], [3.852, 3.735, 23.61], [5.101, 3.742, 22.025], [5.147, 5.49, 23.98], [5.147, 1.988, 23.98], [5.1, 7.245, 22.024], [0.988, 5.441, 20.368], [7.349, 6.958, 15.764], [4.853, 3.93, 15.828], [8.644, 6.105, 16.861], [6.57, 7.275, 18.739], [-0.034, 8.816, 12.624], [7.943, 3.068, 10.482], [2.671, 7.385, 15.114], [3.783, 8.943, 12.572], [10.124, 10.161, 16.164], [1.021, 9.036, 20.32], [3.481, 3.56, 18.274], [7.548, 8.655, 16.638], [6.152, 10.762, 18.337], [1.244, 3.158, 14.961], [5.85, 7.088, 12.504], [4.78, 10.222, 16.24], [9.657, 3.768, 16.09]]}, "run_times": ["melt and quench of 2 cells with the learned potential PET-MAD, 64 runs (162 atoms): 2,706 to 5,179 s each on 4 vCPUs (AMD EPYC, Intel Xeon).", "r²SCAN relaxation, 128 runs (162 atoms): 121 to 1,333 s each on 16 vCPUs (AMD EPYC, Intel Xeon).", "HSE06 single point, 4 runs (162 atoms): 609 to 1,243 s each on 16 vCPUs (AMD EPYC, Intel Xeon)."]}